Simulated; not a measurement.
{"formula": "BaNiZrS3", "space_group": "Cmcm", "property": "surface energy and work function", "of": {"face": "(1 0 0)", "termination": "BaNiZrS3, with BaNiZrS3 at 1.90 Å beneath it as cut"}, "method": {"name": "r²SCAN on a slab", "program": "dft", "known_error": "In our r²SCAN tests, work functions were 0.2 eV too low on average and up to 0.7 (37 faces of 16 crystals), and five elements' mean surface energies within 21% of measurement; compounds' are untested."}, "notes": ["The slab has no spin, so any moment that Ni would take up at the face is left out.", "The surface stress is rough: in our test on one face of a metal, it went from 0.8 to 1.9 N/m with the mesh and the thickness.", "The cut breaks 9.2 Ba–S (3.08 to 3.19 Å), 6.1 Ni–Zr (3.10 Å), 6.1 Zr–S (2.63 Å) and 3.1 Ni–S (2.28 Å) bonds per nm², for the two new faces together.", "The slab is bare and stoichiometric. A learned potential (PET-OMat) chose its cut and starting positions, from which r²SCAN relaxed it, with its middle held. A reconstruction may have been missed, and no other thickness was tried."], "caution": "Some of these results are doubtful; see the notes after them.", "structure": {"cell": {"a": 3.79, "b": 13.561, "c": 9.655}, "sites": [["Ba", "4c", 0, 0.2592, 0.25], ["Ni", "4c", 0, 0.5313, 0.25], ["Zr", "4a", 0, 0, 0], ["S", "4c", 0, 0.938, 0.25], ["S", "8f", 0, 0.3723, 0.5588]], "relaxed_in": "r²SCAN", "starting_structure": "a calculated one from the Alexandria database", "slab": {"atoms": 72, "thickness_A": 11.4, "surface_cell": {"a": 9.65, "b": 13.56, "gamma": 90.0}}}, "values": {"surface_energy_J_per_m2": 0.8, "work_function_eV": null, "tensile_surface_stress_averaged_over_directions_N_per_m": 0.8, "outer_atoms_move_out_from_slab_middle_A": {"S": {"least": 0.06, "greatest": 0.59}, "Ba": 0.49, "Ni": -0.46, "Zr": -0.17}}, "ground_state": {"method": "r²SCAN", "program": "dft", "energy_above_hull_meV_per_atom": 17, "magnetic_order": "none"}, "notes_on_the_results": {"notes": ["The crystal has next to no gap, but the slab has one of 0.29 eV, and its Fermi level is taken at the middle of that. So its levels are unreliable, and aren't given as values.", "Relaxing moves Ni atoms by up to 1.2 Å, so the values are of a face that has rearranged, and may no longer end as it was cut.", "The remaining notes are on the crystal's structure and ground state.", "The ground state's bands, in r²SCAN, touch or overlap only slightly, and that functional can close a real gap."]}, "run_times": {"this_property": ["The learned potential PET-OMat, first guess at the structure, which DFT may not use (12 atoms): 9 s on 4 vCPUs (Intel Xeon).", "The learned potential PET-OMat, screening and relaxations of candidate slabs, 3 runs (at most 112 atoms): from 52 s (1 face) to 4.1 min (14 faces) on 16 vCPUs, summing to 5.9 min.", "r²SCAN relaxation in a fixed cell, 4 runs (cell with vacuum): from 2.0 min (48 atoms, 30 k-points, 5 steps) to 3.2 min (72 atoms, 12 k-points, 12 steps) on 16 vCPUs (Intel Xeon), summing to 10 min.", "r²SCAN single point, 8 runs: from 30 s (12 atoms, 840 k-points) to 3.3 min (72 atoms, 24 k-points, cell with vacuum) on 16 vCPUs (Intel Xeon), summing to 13 min.", "r²SCAN single point with band energies, 2 runs (cell with vacuum): 79 s (72 atoms, 24 k-points, bands at 12 k-points) and 1.8 min (48 atoms, 42 k-points, bands at 14 k-points) on 16 vCPUs.", "Together these used 8.5 vCPU-hours.", "These runs were for 4 cuts of its faces together."]}}